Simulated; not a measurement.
{"formula": "C5H4CaN2O5", "space_group": "P2_1/c", "property": "band gap", "method": {"name": "HSE06, without phonons or spin–orbit coupling, but for the values that name the coupling", "program": "dft", "known_error": "In our tests on 150 semiconductors to which it gave 1 to 4 eV, HSE06 missed the measured gap by 0.3 eV on average, and was up to about 1 eV too narrow in ionic ones."}, "notes": ["Coordinates of k are in the reciprocal axes of the conventional cell."], "structure": {"cell": {"a": 6.302, "b": 9.731, "c": 11.205, "beta": 109.73}, "sites": [["Ca", "4e", 0.0862, 0.054, 0.1728], ["C", "4e", 0.0967, 0.231, 0.9083], ["C", "4e", 0.1952, 0.1385, 0.4712], ["C", "4e", 0.2371, 0.5812, 0.9705], ["C", "4e", 0.323, 0.1, 0.5943], ["C", "4e", 0.4467, 0.1727, 0.7128], ["O", "4e", 0.0321, 0.2279, 0.7893], ["O", "4e", 0.0729, 0.1306, 0.975], ["O", "4e", 0.3113, 0.6028, 0.4244], ["O", "4e", 0.4182, 0.1979, 0.2151], ["O", "4e", 0.422, 0.6034, 0.6979], ["N", "4e", 0.147, 0.0238, 0.396], ["N", "4e", 0.3447, 0.5397, 0.0892], ["H", "4e", 0.2283, 0.6872, 0.9409], ["H", "4e", 0.381, 0.6011, 0.5163], ["H", "4e", 0.4282, 0.6217, 0.3878], ["H", "4e", 0.4291, 0.6038, 0.1649]], "relaxed_in": "r²SCAN+rVV10", "starting_structure": "a measured one from the Crystallography Open Database"}, "values": {"band_gap_eV": 3.74, "gap_type": "direct", "valence_top_at": "Γ", "conduction_bottom_at": "Γ", "least_direct_gap_eV": 3.74, "band_gap_with_spin_orbit_eV": 3.73}, "ground_state": {"method": "r²SCAN+rVV10", "program": "dft", "energy_above_hull_meV_per_atom": 121, "band_gap_eV": 2.95, "magnetic_order": "none"}, "notes_on_the_results": {"notes": ["The conduction bands are as low at a point near k = (0.2, 0, 0.07), to within 0.01 eV.", "The gap with spin–orbit coupling is HSE06's, less the 0.01 eV that the coupling takes from the gap in r²SCAN on this structure."]}, "run_times": {"this_property": ["HSE06 single point with band energies (68 atoms, 16 k-points, bands at 5 k-points): 40 s on 32 vCPUs (AMD EPYC).", "r²SCAN single point, 2 runs (68 atoms): 16 s (16 k-points) and 21 s (60 k-points) on 16 vCPUs (AMD EPYC).", "r²SCAN single point with band energies, 3 runs (68 atoms, 16 k-points): from 15 s (bands at 10 k-points) to 31 s (bands at 57 k-points) on 16 vCPUs (AMD EPYC), summing to 62 s.", "r²SCAN+SOC single point with band energies (68 atoms, 16 k-points, with a search for the band edges over many further k-points): 37 s on 16 vCPUs (AMD EPYC).", "Together these used 58 vCPU-minutes.", "Of these, the runs added for a study of the band edges with spin–orbit coupling (methods run: r²SCAN, r²SCAN+SOC) used 36 vCPU-minutes.", "A calculation may also rest on runs that weren't added for it."]}}